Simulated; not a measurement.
{"material": "amorphous BeO on monolayer MoS₂", "family": "amorphous insulators on monolayer channels", "design": {"channel": "MoS2", "host": "Be", "guest": null, "share": 0.3, "nitrogen": 0}, "what": "one periodic stack of amorphous BeO and monolayer MoS₂, with two interfaces", "formula": "Be84Mo12H8O88S24", "method": "A stack is periodic, with one perfect trigonal prismatic sheet of 12 formula units between the two faces of a film of the insulator. The film was melted and quenched alone by the learned potential PET-MAD, with every mass set to 25 u, and four hydrogens on each face, which extra anions balance (two H₂O in an oxide). Restraints kept it within 21 Å, the anions apart, and each hydrogen on an anion near its face. That potential, with D3's dispersion, laid the sheet on the film and set the stack's height. Then r²SCAN+rVV10 relaxed its atoms for up to about eight steps at Γ, and r²SCAN at one other k-point lined up the sheet and the film's middle by the potentials at their atoms. The insulator's edges are medians over 6 cells of the glass alone, which PET-MAD quenched and r²SCAN relaxed. They are from PBE0 with 1/ε∞ of exact exchange, in one snapshot of PET-MAD's zero-point and 300 K vibrations. The sheet is cut from the 2H crystal, as r²SCAN+rVV10 relaxes that. Its edges are the free sheet's in HSE06, each moved as spin–orbit coupling moves r²SCAN's. The code is our DFT code, but for the crystal, the spin–orbit shifts and the glass's ε∞, which are VASP's.", "check_against_measurements": {"summary": "This method failed its check, against 20 barriers for holes by photoemission on MoS₂ and WS₂ of one or more layers. A change of insulator was 1.31 eV off (root mean square), where 0.5 was allowed and predicting no change gives 1.28. The values were 1.0 eV off, and the worst, one each of TiO₂ and ZnO, 2.5 eV. Three changes of channel on silica were 0.95 eV off, against 0.57. Six conduction edges by internal photoemission were from 0.4 eV too low to 1.4 eV too high. These figures are from before hydrogen was tethered to the anions in the melt. The channel's gap, which the barrier for electrons subtracts, is unchecked, as are the density, the permittivity and the bonds.", "properties": {}}, "caveats": ["The barriers rest on the dipoles of the film's faces, which the potential and the assumed amount of hydrogen set, and the standard errors leave that out. The potential feels no long-range field, and nothing keeps a film unpolarised. So a stack's barriers are for the film's middle, between faces whose own can differ by 2 eV. An insulator that is grown on a sheet may meet it quite differently, and its screening of the sheet's gap isn't included.", "A stack has a gap if r²SCAN gives it over 0.3 eV at its one k-point. The others are averaged in, and the mean is unsound if they are the majority.", "By our own rule, a cell is partly crystallised if its cations' strongest Bragg peak is over half a perfect crystal's. Glassy ones have 0.15 to 0.4 of it, and some lie between.", "The hybrid's gaps of these glasses can miss those of real films by about 2 eV either way. Silica's is 9.9 eV against a measured 8.9 (Afanas'ev and Stesmans, 2000).", "The quick quench leaves defects in some films, such as molecules of water, or silicon with under four anions."], "this_stack": {"electron_barrier_ev": 4.362, "hole_barrier_ev": 1.885, "r2scan_gap_at_one_k_point_ev": 1.776}, "mean_of_all_stacks": {"electron_barrier_ev": 4.102, "hole_barrier_ev": 2.145, "percent_with_a_gap": 100.0}, "partly_crystallised": false, "strongest_bragg_peak_of_the_cations": 0.159, "closest_pair_across_without_hydrogen": {"atoms": "S–Be", "angstrom": 2.3}, "hydrogens_on_no_anion": 0, "oxygens_with_two_or_more_hydrogens": 0, "quench_ps": 15.3, "structure_from_learned_potential": {"lattice_angstrom": [[11.0, 0.0, 0.0], [-5.5, 9.526, 0.0], [0.0, 0.0, 24.247]], "sites_fractional": [["Mo", 0.174, 0.6888, 0.0611], ["S", 0.8401, 0.3561, 0.9971], ["S", 0.84, 0.3572, 0.1247], ["Mo", 0.3403, 0.0218, 0.0608], ["S", 0.0075, 0.6885, 0.9967], ["S", 0.007, 0.689, 0.1249], ["Mo", 0.1724, 0.1879, 0.0615], ["S", 0.8405, 0.8556, 0.9963], ["S", 0.8401, 0.855, 0.1249], ["Mo", 0.3409, 0.5235, 0.0614], ["S", 0.0072, 0.1878, 0.9973], ["S", 0.0061, 0.1884, 0.1255], ["Mo", 0.5073, 0.855, 0.0606], ["S", 0.1746, 0.5229, 0.9973], ["S", 0.1739, 0.5228, 0.1254], ["Mo", 0.5077, 0.3563, 0.0608], ["S", 0.1735, 0.0226, 0.9968], ["S", 0.1733, 0.0217, 0.1247], ["Mo", 0.6738, 0.6894, 0.0605], ["S", 0.3383, 0.3558, 0.998], ["S", 0.3405, 0.3562, 0.1251], ["Mo", 0.8407, 0.0217, 0.0608], ["S", 0.5068, 0.6883, 0.9965], ["S", 0.508, 0.6897, 0.1251], ["Mo", 0.6748, 0.1895, 0.0606], ["S", 0.3402, 0.8549, 0.9966], ["S", 0.3411, 0.8558, 0.125], ["Mo", 0.8404, 0.5228, 0.0608], ["S", 0.5078, 0.1888, 0.9966], ["S", 0.5086, 0.1894, 0.1243], ["Mo", 0.0066, 0.855, 0.0606], ["S", 0.6741, 0.5227, 0.9966], ["S", 0.6743, 0.5245, 0.1245], ["Mo", 0.0068, 0.3552, 0.0611], ["S", 0.6745, 0.0224, 0.9965], ["S", 0.6739, 0.0228, 0.1241], ["O", 0.9831, 0.8478, 0.5443], ["O", 0.6742, 0.9898, 0.5946], ["Be", 0.2039, 0.1479, 0.3489], ["Be", 0.1389, 0.4278, 0.5042], ["Be", 0.7125, 0.1207, 0.2878], ["Be", 0.1858, 0.2576, 0.7696], ["O", 0.115, 0.6988, 0.5738], ["O", 0.6045, 0.6991, 0.2761], ["O", 0.2448, 0.7297, 0.3353], ["Be", 0.3464, 0.6707, 0.3392], ["Be", 0.9963, 0.0926, 0.8215], ["Be", 0.5016, 0.3195, 0.226], ["O", 0.0852, 0.3359, 0.4541], ["Be", 0.1993, 0.2241, 0.6452], ["O", 0.7904, 0.793, 0.713], ["Be", 0.8616, 0.382, 0.651], ["Be", 0.3048, 0.547, 0.7976], ["O", 0.2513, 0.9022, 0.6662], ["Be", 0.0525, 0.5408, 0.7869], ["O", 0.469, 0.4286, 0.2631], ["Be", 0.115, 0.837, 0.5529], ["O", 0.2475, 0.4124, 0.7418], ["Be", 0.7504, 0.3203, 0.8132], ["Be", 0.0275, 0.415, 0.4166], ["O", 0.5239, 0.5654, 0.7268], ["O", 0.8504, 0.0285, 0.6663], ["O", 0.1575, 0.8982, 0.2502], ["Be", 0.6826, 0.4259, 0.591], ["Be", 0.0997, 0.3703, 0.8512], ["Be", 0.0839, 0.1907, 0.4402], ["O", 0.4198, 0.713, 0.7756], ["Be", 0.7148, 0.8849, 0.5629], ["O", 0.7158, 0.568, 0.3327], ["O", 0.79, 0.5822, 0.7277], ["Be", 0.4595, 0.56, 0.2815], ["Be", 0.2936, 0.8712, 0.6081], ["Be", 0.309, 0.0243, 0.2563], ["Be", 0.6269, 0.4802, 0.2814], ["O", 0.5673, 0.9419, 0.8159], ["O", 0.1309, 0.6563, 0.7406], ["Be", 0.8875, 0.7845, 0.5953], ["Be", 0.3868, 0.3204, 0.385], ["Be", 0.4615, 0.5742, 0.4251], ["O", 0.5642, 0.8194, 0.5203], ["Be", 0.466, 0.2404, 0.7673], ["Be", 0.8148, 0.8884, 0.8336], ["Be", 0.4597, 0.0636, 0.4317], ["O", 0.32, 0.5377, 0.3049], ["Be", 0.5897, 0.8301, 0.2856], ["Be", 0.7497, 0.739, 0.307], ["Be", 0.3251, 0.3385, 0.84], ["Be", 0.1643, 0.5918, 0.6911], ["O", 0.3524, 0.3355, 0.6672], ["Be", 0.7731, 0.9783, 0.3767], ["O", 0.6866, 0.475, 0.4459], ["O", 0.6422, 0.5197, 0.8632], ["O", 0.492, 0.8223, 0.3304], ["Be", 0.6853, 0.6364, 0.7266], ["Be", 0.1187, 0.9244, 0.6692], ["O", 0.8886, 0.75, 0.2732], ["Be", 0.6105, 0.6282, 0.587], ["O", 0.5153, 0.5776, 0.4829], ["O", 0.3564, 0.288, 0.7792], ["O", 0.0435, 0.3606, 0.3434], ["O", 0.8359, 0.0394, 0.8334], ["O", 0.0995, 0.989, 0.3411], ["O", 0.061, 0.8597, 0.7315], ["O", 0.6601, 0.7554, 0.8336], ["O", 0.4858, 0.4769, 0.3867], ["Be", 0.5604, 0.8005, 0.8106], ["O", 0.7829, 0.118, 0.3465], ["Be", 0.1914, 0.8198, 0.7327], ["Be", 0.4568, 0.6506, 0.5247], ["Be", 0.648, 0.1729, 0.4924], ["Be", 0.7114, 0.0633, 0.833], ["O", 0.658, 0.3933, 0.2396], ["O", 0.5256, 0.0467, 0.5208], ["O", 0.6589, 0.974, 0.256], ["O", 0.5637, 0.8016, 0.6745], ["O", 0.6576, 0.9106, 0.4199], ["O", 0.0106, 0.7201, 0.3508], ["O", 0.8859, 0.4512, 0.7917], ["O", 0.5729, 0.2977, 0.6231], ["Be", 0.4291, 0.8694, 0.7823], ["Be", 0.0324, 0.9511, 0.7709], ["O", 0.24, 0.2235, 0.4107], ["Be", 0.4848, 0.1549, 0.3194], ["O", 0.3975, 0.5074, 0.8393], ["Be", 0.5548, 0.3593, 0.8523], ["O", 0.774, 0.3147, 0.5071], ["O", 0.8002, 0.2415, 0.2445], ["Be", 0.1553, 0.5994, 0.5475], ["O", 0.0343, 0.5005, 0.6542], ["O", 0.8695, 0.2628, 0.612], ["O", 0.1359, 0.3212, 0.6378], ["O", 0.647, 0.2213, 0.3181], ["Be", 0.9006, 0.736, 0.7051], ["O", 0.7569, 0.3287, 0.6994], ["Be", 0.4537, 0.2786, 0.6599], ["O", 0.5983, 0.2999, 0.8045], ["Be", 0.7564, 0.3494, 0.2692], ["O", 0.4073, 0.2855, 0.8802], ["Be", 0.1919, 0.3914, 0.3156], ["O", 0.7483, 0.2118, 0.853], ["O", 0.0953, 0.0887, 0.4857], ["O", 0.742, 0.7805, 0.6032], ["O", 0.3668, 0.1801, 0.2362], ["O", 0.1123, 0.5811, 0.4208], ["Be", 0.3762, 0.883, 0.3379], ["Be", 0.871, 0.3641, 0.5584], ["Be", 0.5046, 0.846, 0.3972], ["O", 0.9589, 0.7418, 0.6417], ["Be", 0.2608, 0.6288, 0.4436], ["Be", 0.2579, 0.4346, 0.675], ["O", 0.42, 0.928, 0.4027], ["Be", 0.5556, 0.931, 0.6455], ["Be", 0.4041, 0.0143, 0.7033], ["O", 0.9662, 0.0991, 0.3932], ["Be", 0.6865, 0.8909, 0.4777], ["Be", 0.3435, 0.2739, 0.283], ["O", 0.9907, 0.3322, 0.8961], ["O", 0.1122, 0.0628, 0.6537], ["Be", 0.8824, 0.6134, 0.3164], ["O", 0.3106, 0.6022, 0.6727], ["O", 0.6203, 0.1887, 0.4289], ["O", 0.3901, 0.6613, 0.4087], ["Be", 0.4649, 0.6753, 0.7158], ["O", 0.3542, 0.0931, 0.4658], ["Be", 0.7179, 0.2139, 0.3762], ["Be", 0.9688, 0.9647, 0.5132], ["Be", 0.9934, 0.0679, 0.6901], ["O", 0.3967, 0.005, 0.2991], ["O", 0.3406, 0.9237, 0.759], ["Be", 0.3935, 0.4108, 0.7321], ["Be", 0.3807, 0.0381, 0.5203], ["O", 0.3994, 0.2261, 0.3403], ["Be", 0.6416, 0.5098, 0.39], ["O", 0.1546, 0.5094, 0.8201], ["O", 0.2038, 0.2594, 0.3057], ["O", 0.5498, 0.0482, 0.6762], ["Be", 0.6183, 0.5204, 0.4951], ["Be", 0.944, 0.2004, 0.3567], ["Be", 0.5586, 0.5965, 0.8452], ["O", 0.8423, 0.4714, 0.5982], ["O", 0.8203, 0.9455, 0.5124], ["Be", 0.8065, 0.4566, 0.7382], ["Be", 0.6071, 0.2139, 0.6753], ["O", 0.8098, 0.8745, 0.3442], ["Be", 0.9855, 0.6137, 0.6175], ["Be", 0.5344, 0.9275, 0.5543], ["Be", 0.0383, 0.3727, 0.6159], ["O", 0.9718, 0.9295, 0.828], ["O", 0.269, 0.5935, 0.507], ["Be", 0.4294, 0.7026, 0.6276], ["O", 0.0538, 0.1048, 0.7521], ["O", 0.6492, 0.5259, 0.5579], ["Be", 0.2338, 0.1208, 0.4582], ["O", 0.4652, 0.6144, 0.587], ["Be", 0.9628, 0.9729, 0.3602], ["O", 0.8607, 0.3666, 0.3986], ["O", 0.267, 0.9531, 0.5607], ["O", 0.8871, 0.4799, 0.2965], ["O", 0.4147, 0.8354, 0.6024], ["O", 0.0501, 0.436, 0.5518], ["Be", 0.0616, 0.8487, 0.3084], ["Be", 0.8038, 0.1047, 0.6261], ["Be", 0.1194, 0.6836, 0.3714], ["Be", 0.9345, 0.4169, 0.3394], ["Be", 0.737, 0.858, 0.6694], ["O", 0.1437, 0.257, 0.8348], ["Be", 0.752, 0.3716, 0.4482], ["O", 0.4559, 0.1855, 0.709], ["H", 0.1052, 0.9107, 0.2214], ["H", 0.6809, 0.9852, 0.2174], ["H", 0.8779, 0.261, 0.2214], ["H", 0.885, 0.739, 0.2339], ["H", 0.4022, 0.3039, 0.9187], ["H", 0.7372, 0.5684, 0.8495], ["H", 0.9924, 0.4153, 0.9093], ["H", 0.8434, 0.2524, 0.8716]]}, "structure_after_r2scan": {"lattice_angstrom": [[11.0, 0.0, 0.0], [-5.5, 9.526, 0.0], [0.0, 0.0, 24.247]], "sites_fractional": [["Mo", 0.1584, 0.7411, 0.0652], ["S", 0.8261, 0.4076, 0.0004], ["S", 0.8266, 0.4089, 0.1296], ["Mo", 0.3234, 0.0735, 0.0653], ["S", 0.9914, 0.7411, 0.0006], ["S", 0.9907, 0.7404, 0.1291], ["Mo", 0.1583, 0.24, 0.0658], ["S", 0.8244, 0.9082, 0.0009], ["S", 0.8243, 0.9067, 0.1303], ["Mo", 0.3244, 0.5748, 0.0649], ["S", 0.9909, 0.2379, 0.0023], ["S", 0.9926, 0.2412, 0.1303], ["Mo", 0.4913, 0.9083, 0.0649], ["S", 0.1578, 0.5745, 0.0006], ["S", 0.1586, 0.5747, 0.1297], ["Mo", 0.4919, 0.4103, 0.065], ["S", 0.1578, 0.0742, 0.0006], ["S", 0.1572, 0.073, 0.13], ["Mo", 0.6579, 0.7411, 0.0654], ["S", 0.3233, 0.4073, 0.0006], ["S", 0.3246, 0.4089, 0.1295], ["Mo", 0.8243, 0.0737, 0.0662], ["S", 0.4917, 0.7416, 0.0005], ["S", 0.4907, 0.7413, 0.1296], ["Mo", 0.661, 0.2423, 0.0653], ["S", 0.3244, 0.9079, 0.0005], ["S", 0.3252, 0.9079, 0.1297], ["Mo", 0.8243, 0.5737, 0.0649], ["S", 0.493, 0.2412, 0.0019], ["S", 0.4924, 0.2435, 0.1279], ["Mo", 0.9912, 0.908, 0.0651], ["S", 0.6584, 0.5757, 0.0006], ["S", 0.6587, 0.5751, 0.1298], ["Mo", 0.9922, 0.4075, 0.0653], ["S", 0.6595, 0.0748, 0.0008], ["S", 0.6568, 0.0744, 0.1296], ["O", 0.9902, 0.8461, 0.5449], ["O", 0.6826, 0.9833, 0.595], ["Be", 0.1533, 0.1254, 0.3496], ["Be", 0.1441, 0.4166, 0.501], ["Be", 0.7231, 0.1039, 0.2862], ["Be", 0.1917, 0.255, 0.7702], ["O", 0.102, 0.6799, 0.566], ["O", 0.597, 0.6818, 0.2708], ["O", 0.243, 0.7139, 0.3319], ["Be", 0.3456, 0.6557, 0.335], ["Be", 0.0023, 0.0892, 0.8216], ["Be", 0.4902, 0.2897, 0.2201], ["O", 0.095, 0.3238, 0.4501], ["Be", 0.2148, 0.2295, 0.6448], ["O", 0.7988, 0.7865, 0.7121], ["Be", 0.8671, 0.3733, 0.6487], ["Be", 0.3128, 0.5477, 0.7986], ["O", 0.2667, 0.909, 0.6676], ["Be", 0.0575, 0.5371, 0.7864], ["O", 0.4556, 0.407, 0.2522], ["Be", 0.1182, 0.8267, 0.5527], ["O", 0.2535, 0.409, 0.7419], ["Be", 0.7555, 0.317, 0.816], ["Be", 0.033, 0.4002, 0.4123], ["O", 0.5312, 0.5636, 0.729], ["O", 0.8606, 0.023, 0.666], ["O", 0.1592, 0.8653, 0.2503], ["Be", 0.6837, 0.414, 0.5905], ["Be", 0.1058, 0.3706, 0.8515], ["Be", 0.0983, 0.1824, 0.4369], ["O", 0.4282, 0.7129, 0.7768], ["Be", 0.7225, 0.8791, 0.5619], ["O", 0.7042, 0.543, 0.3303], ["O", 0.7955, 0.5749, 0.7295], ["Be", 0.4557, 0.5408, 0.2727], ["Be", 0.3167, 0.8855, 0.6109], ["Be", 0.2959, 0.0057, 0.2632], ["Be", 0.5879, 0.4093, 0.2924], ["O", 0.5748, 0.941, 0.8182], ["O", 0.132, 0.652, 0.7393], ["Be", 0.8905, 0.7745, 0.5942], ["Be", 0.3979, 0.3092, 0.3772], ["Be", 0.4612, 0.5615, 0.4255], ["O", 0.5697, 0.8138, 0.5206], ["Be", 0.4715, 0.2367, 0.7699], ["Be", 0.821, 0.8859, 0.8351], ["Be", 0.4556, 0.0329, 0.4315], ["O", 0.3193, 0.5245, 0.2992], ["Be", 0.5814, 0.8105, 0.2813], ["Be", 0.7355, 0.7061, 0.303], ["Be", 0.3305, 0.3378, 0.8409], ["Be", 0.1664, 0.5902, 0.6889], ["O", 0.3653, 0.3336, 0.6685], ["Be", 0.7364, 0.9336, 0.3674], ["O", 0.6912, 0.465, 0.4452], ["O", 0.6475, 0.5167, 0.8652], ["O", 0.4947, 0.8132, 0.329], ["Be", 0.6927, 0.6313, 0.7273], ["Be", 0.1468, 0.9454, 0.6736], ["O", 0.8792, 0.7248, 0.2695], ["Be", 0.6143, 0.6203, 0.587], ["O", 0.5232, 0.5741, 0.4827], ["O", 0.3626, 0.2861, 0.7808], ["O", 0.0412, 0.3458, 0.3407], ["O", 0.8435, 0.0378, 0.836], ["O", 0.0876, 0.9654, 0.3324], ["O", 0.0703, 0.8604, 0.7294], ["O", 0.6666, 0.7535, 0.8352], ["O", 0.4837, 0.4654, 0.3882], ["Be", 0.568, 0.7998, 0.8122], ["O", 0.7882, 0.0917, 0.3467], ["Be", 0.1971, 0.8166, 0.7341], ["Be", 0.4637, 0.6453, 0.5247], ["Be", 0.6488, 0.1596, 0.4891], ["Be", 0.7189, 0.0615, 0.8364], ["O", 0.639, 0.3501, 0.2415], ["O", 0.5311, 0.0402, 0.5226], ["O", 0.6601, 0.9568, 0.2532], ["O", 0.5724, 0.7972, 0.6753], ["O", 0.649, 0.882, 0.4186], ["O", 0.0012, 0.6952, 0.3476], ["O", 0.8913, 0.4436, 0.7924], ["O", 0.5764, 0.2861, 0.6237], ["Be", 0.4362, 0.8677, 0.7847], ["Be", 0.034, 0.9446, 0.7701], ["O", 0.2567, 0.2001, 0.4031], ["Be", 0.5009, 0.151, 0.3194], ["O", 0.4031, 0.5063, 0.8407], ["Be", 0.5588, 0.356, 0.8552], ["O", 0.7772, 0.3016, 0.5032], ["O", 0.8131, 0.2244, 0.2412], ["Be", 0.1517, 0.5868, 0.5427], ["O", 0.0398, 0.494, 0.6515], ["O", 0.8774, 0.2537, 0.6108], ["O", 0.1478, 0.3223, 0.6373], ["O", 0.6563, 0.1917, 0.3155], ["Be", 0.905, 0.7257, 0.7017], ["O", 0.7667, 0.3237, 0.6985], ["Be", 0.462, 0.2722, 0.6618], ["O", 0.6022, 0.2943, 0.8082], ["Be", 0.7534, 0.3237, 0.2661], ["O", 0.4101, 0.2856, 0.8828], ["Be", 0.1919, 0.3807, 0.3128], ["O", 0.7546, 0.2097, 0.8569], ["O", 0.103, 0.0775, 0.4805], ["O", 0.7463, 0.7736, 0.6016], ["O", 0.3483, 0.1526, 0.2362], ["O", 0.1107, 0.5651, 0.4172], ["Be", 0.3681, 0.8679, 0.3413], ["Be", 0.8728, 0.3492, 0.5556], ["Be", 0.4943, 0.817, 0.3978], ["O", 0.9493, 0.7163, 0.6391], ["Be", 0.2608, 0.6212, 0.4406], ["Be", 0.2595, 0.4364, 0.6768], ["O", 0.4033, 0.889, 0.4076], ["Be", 0.5655, 0.9265, 0.6466], ["Be", 0.4154, 0.0123, 0.7064], ["O", 0.0035, 0.0985, 0.3822], ["Be", 0.6889, 0.8785, 0.4766], ["Be", 0.3317, 0.2601, 0.2743], ["O", 0.0025, 0.3448, 0.898], ["O", 0.1281, 0.0692, 0.6545], ["Be", 0.8695, 0.5885, 0.3132], ["O", 0.3156, 0.6017, 0.6737], ["O", 0.6147, 0.1531, 0.4256], ["O", 0.3859, 0.6413, 0.4052], ["Be", 0.4746, 0.6741, 0.7171], ["O", 0.3554, 0.0702, 0.4644], ["Be", 0.7188, 0.1901, 0.3761], ["Be", 0.9755, 0.9578, 0.5109], ["Be", 0.0046, 0.069, 0.6897], ["O", 0.3849, 0.0007, 0.3104], ["O", 0.3458, 0.9195, 0.7614], ["Be", 0.4006, 0.4082, 0.7319], ["Be", 0.3839, 0.0255, 0.5204], ["O", 0.4745, 0.2738, 0.332], ["Be", 0.6382, 0.4941, 0.3894], ["O", 0.1615, 0.5088, 0.8196], ["O", 0.2034, 0.2472, 0.3044], ["O", 0.5584, 0.0427, 0.6779], ["Be", 0.6232, 0.5127, 0.4947], ["Be", 0.9476, 0.1831, 0.354], ["Be", 0.5648, 0.5941, 0.8461], ["O", 0.8414, 0.4536, 0.595], ["O", 0.8262, 0.9395, 0.5099], ["Be", 0.8153, 0.4504, 0.7378], ["Be", 0.6163, 0.2083, 0.676], ["O", 0.798, 0.8471, 0.3416], ["Be", 0.9811, 0.6003, 0.6122], ["Be", 0.5426, 0.9226, 0.5551], ["Be", 0.0458, 0.3667, 0.6136], ["O", 0.9765, 0.9244, 0.8277], ["O", 0.2696, 0.5845, 0.5037], ["Be", 0.4345, 0.6975, 0.6279], ["O", 0.0596, 0.1019, 0.7525], ["O", 0.6508, 0.5155, 0.5579], ["Be", 0.2406, 0.1021, 0.4531], ["O", 0.4691, 0.6087, 0.5872], ["Be", 0.9516, 0.9451, 0.355], ["O", 0.8586, 0.3481, 0.3969], ["O", 0.2713, 0.943, 0.5618], ["O", 0.8796, 0.4577, 0.2934], ["O", 0.4235, 0.833, 0.6038], ["O", 0.0522, 0.4216, 0.5482], ["Be", 0.0508, 0.8213, 0.3038], ["Be", 0.8132, 0.0977, 0.6255], ["Be", 0.1151, 0.6653, 0.3676], ["Be", 0.929, 0.4, 0.3375], ["Be", 0.7453, 0.8524, 0.6691], ["O", 0.1476, 0.2553, 0.8355], ["Be", 0.7674, 0.3729, 0.4475], ["O", 0.4659, 0.1823, 0.7119], ["H", 0.1134, 0.8605, 0.216], ["H", 0.7109, 0.9689, 0.2195], ["H", 0.9089, 0.2647, 0.2298], ["H", 0.8704, 0.7082, 0.2304], ["H", 0.4084, 0.311, 0.9206], ["H", 0.7419, 0.5643, 0.8507], ["H", 0.0039, 0.4318, 0.9046], ["H", 0.8498, 0.2525, 0.8749]]}, "definitions": "The barrier for holes is the channel's valence edge less the insulator's, and that for electrons is the insulator's conduction edge less the channel's. By our own rule, the glass's valence edge passes over one filled level for every 20 anions, which in oxides usually puts it 0.2 to 0.7 eV under the highest, and with nitrogen can put it further. Its conduction edge passes over up to as many empty levels that are spread over fewer than ten atoms.", "run_times": ["r²SCAN and HSE06 on the channel in our DFT code, 2 runs (3 to 12 atoms): 8 to 30 s each on 16 vCPUs (AMD EPYC, Intel Xeon).", "melt, quench and vibrations of the glass with PET-MAD, 6 runs (152 atoms): 3,662 to 5,825 s each on 4 vCPUs (AMD EPYC).", "r²SCAN relaxation of the glass in our DFT code, 6 runs (152 atoms): 61 to 230 s each on 16 vCPUs (AMD EPYC, Intel Xeon).", "levels of the glass in our DFT code, once with HSE06 and twice with dielectric-dependent PBE0, 6 runs (152 atoms): 126 to 235 s each on 16 vCPUs (AMD EPYC, Intel Xeon).", "melt and quench of the film with PET-MAD, 16 runs (180 atoms): 1,250 to 4,261 s each on 4 vCPUs (AMD EPYC, Intel Xeon).", "relaxation of the sheet on the film with PET-MAD and D3, 16 runs (216 atoms): 590 to 1,308 s each on 4 vCPUs (AMD EPYC, Intel Xeon).", "r²SCAN+rVV10 relaxation of the stack in our DFT code, 16 runs (216 atoms): 37 to 129 s each on 16 vCPUs (AMD EPYC, Intel Xeon)."]}